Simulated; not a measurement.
{"series": "Rh(cod)(Cp)* → Rh(cyclo[CCHCHCHCH])(cod)* + H* (cod is 1,5-cyclooctadiene, C8H12) (Cp is cyclopentadienyl, C5H5), on the clean faces of conductors", "what_changes": "the face", "about": "These values are gathered from the members' own records, and the series may have further members that aren't given here. A pair of members is compared in the methods that have both. The methods disagree on it if two put it in opposite orders, each by more than any stated margin, and it's otherwise too close to tell if one is within that margin. Signs are counted likewise. A percentage is null where the mean size is within the margin. Agreement between methods doesn't show that they're right.", "quantities": [{"quantity": "the reaction's energy, in eV", "methods_and_checks": ["Plane-wave PAW DFT. rev-vdW-DF2 made the structures and vibrations, from starts that learned potentials proposed, and r²SCAN+rVV10, optB88-vdW and RPBE are single points on those structures. optB88-vdW is close kin to rev-vdW-DF2, so their agreement shows little, and RPBE has no dispersion, so it binds large fragments too weakly. A star marks what is adsorbed. Each fragment is alone in its cell on a clean face, where a film that grows is crowded and rough. Energies are electronic, with no zero-point energy unless they say so. Against 9 binding energies of H, O and small molecules on Ru, Rh and Ir, derived from measurements, the mean absolute error was 0.33 eV (29% of the mean size) in rev-vdW-DF2, 0.49 (43%) in r²SCAN+rVV10, 0.33 (29%) in optB88-vdW and 0.29 (25%) in RPBE. In rev-vdW-DF2, all of them were too strong. RPBE's error is mostly that of NH₃ and two alkanes, which it binds too weakly or not at all. In rev-vdW-DF2, 7 differences between them of over 0.2 eV (0.61 on average) were 25% off, and 100% had the right sign. So rev-vdW-DF2 missed our pass mark (0.2 eV and 25%, with differences under 50% off and 85% right in sign). Trends between faces are barely tested. No measured case had a halogen, a precursor or a large ligand, or was on Mo or a compound. In all 26 whole reactions that were checked against tabulated enthalpies (of metal halides, carbonyls and RuO₄), all four methods put the way from the gaseous precursor to the film too far uphill, by a mean 1.6 to 1.9 eV a molecule (47% to 57% of the mean size). Their spread doesn't show this error, and how it's shared among the steps is unknown."], "members": [{"member": "Rh(100)", "note": "Rh(cod)(Cp)* is taken as it lands from the gas, with no full bond from its Rh to the slab. A form with one may be much lower, and may be the one in which it lands on another face. Rh(cyclo[CCHCHCHCH])(cod)* has a ring that lies on the slab, and holds its Rh by only one carbon, so it's well on the way to splitting.", "rev-vdW-DF2": -2.26, "r²SCAN+rVV10": -2.53, "optB88-vdW": -2.16, "RPBE": -1.06}, {"member": "Rh(111)", "note": "Rh(cod)(Cp)* is taken as it lands from the gas, with no full bond from its Rh to the slab. A form with one may be much lower, and may be the one in which it lands on another face. Rh(cyclo[CCHCHCHCH])(cod)* has a ring that lies on the slab, and holds its Rh by only one carbon, so it's well on the way to splitting.", "rev-vdW-DF2": -1.94, "r²SCAN+rVV10": -2.09, "optB88-vdW": -1.91, "RPBE": -1.05}, {"member": "Rh(211)", "note": "Rh(cod)(Cp)* has a ring that lies on the slab, and holds its Rh by only one carbon, so it's well on the way to splitting. Rh(cyclo[CCHCHCHCH])(cod)* has a ring that lies on the slab, and holds its Rh by only one carbon, so it's well on the way to splitting.", "rev-vdW-DF2": -1.13, "r²SCAN+rVV10": -1.21, "optB88-vdW": -1.06, "RPBE": -1.47}], "agreement": {"margin": 0.05, "all methods but RPBE": {"on_each_member's_sign": {"agree": 3, "disagree": 0}, "on_each_pair's_order": {"agree": 3, "disagree": 0}}, "all methods": {"on_each_member's_sign": {"agree": 3, "disagree": 0}, "on_each_pair's_order": {"agree": 0, "disagree": 2, "too_close_to_tell": 1}}, "r²SCAN+rVV10 against rev-vdW-DF2": {"on_each_member's_sign": {"agree": 3, "disagree": 0}, "on_each_pair's_order": {"agree": 3, "disagree": 0}, "mean_difference": -0.167, "mean_absolute_difference_as_percent_of_the_mean_size": 9.4, "mean_absolute_difference_in_changes_between_members_as_percent_of_their_mean_size": 16.8}, "optB88-vdW against rev-vdW-DF2": {"on_each_member's_sign": {"agree": 3, "disagree": 0}, "on_each_pair's_order": {"agree": 3, "disagree": 0}, "mean_difference": 0.0667, "mean_absolute_difference_as_percent_of_the_mean_size": 3.8, "mean_absolute_difference_in_changes_between_members_as_percent_of_their_mean_size": 6.2}, "RPBE against rev-vdW-DF2": {"on_each_member's_sign": {"agree": 3, "disagree": 0}, "on_each_pair's_order": {"agree": 0, "disagree": 2, "too_close_to_tell": 1}, "mean_difference": 0.583, "mean_absolute_difference_as_percent_of_the_mean_size": 45.6, "mean_absolute_difference_in_changes_between_members_as_percent_of_their_mean_size": 136.3}}}, {"quantity": "the barrier, as the rise from the reactants to the highest of them, the top and the products, in eV", "methods_and_checks": ["Plane-wave PAW DFT. rev-vdW-DF2 made the structures and vibrations, from starts that learned potentials proposed, and r²SCAN+rVV10, optB88-vdW and RPBE are single points on those structures. optB88-vdW is close kin to rev-vdW-DF2, so their agreement shows little, and RPBE has no dispersion, so it binds large fragments too weakly. A star marks what is adsorbed. Each fragment is alone in its cell on a clean face, where a film that grows is crowded and rough. Energies are electronic, with no zero-point energy unless they say so. Against 15 barriers of small molecules on Ru, Rh, Ir and NiAl, derived from measurements (three are those of functionals that match molecular beams, one of them RPBE), the mean absolute error was 0.41 eV (46% of the mean size) in rev-vdW-DF2, 0.50 (55%) in r²SCAN+rVV10, 0.35 (39%) in optB88-vdW and 0.16 (18%) in RPBE. On average rev-vdW-DF2 put the 7 from the gas 0.56 eV (77%) too low, the 5 splittings on the surface 0.29 eV (31%) too low and the 3 recombinations 0.28 eV (22%) too high. In rev-vdW-DF2, 29 differences between them of over 0.2 eV (0.87 on average) were 58% off, and 86% had the right sign. So rev-vdW-DF2 missed our pass mark (0.2 eV and 25%, with differences under 50% off and 85% right in sign). RPBE met it. Trends between faces are barely tested. No measured case had a halogen, a precursor or a large ligand, or was on Mo or a silicide. In all 26 whole reactions that were checked against tabulated enthalpies (of metal halides, carbonyls and RuO₄), all four methods put the way from the gaseous precursor to the film too far uphill, by a mean 1.6 to 1.9 eV a molecule (47% to 57% of the mean size). Their spread doesn't show this error, and how it's shared among the steps is unknown."], "members": [{"member": "Rh(100)", "note": "Rh(cod)(Cp)* is taken as it lands from the gas, with no full bond from its Rh to the slab. A form with one may be much lower, and may be the one in which it lands on another face. Rh(cyclo[CCHCHCHCH])(cod)* has a ring that lies on the slab, and holds its Rh by only one carbon, so it's well on the way to splitting.", "rev-vdW-DF2": 0.73, "r²SCAN+rVV10": 0.71, "optB88-vdW": 0.8, "RPBE": 0.87}, {"member": "Rh(111)", "note": "Rh(cod)(Cp)* is taken as it lands from the gas, with no full bond from its Rh to the slab. A form with one may be much lower, and may be the one in which it lands on another face. Rh(cyclo[CCHCHCHCH])(cod)* has a ring that lies on the slab, and holds its Rh by only one carbon, so it's well on the way to splitting.", "rev-vdW-DF2": 0.51, "r²SCAN+rVV10": 0.53, "optB88-vdW": 0.46, "RPBE": 0.65}, {"member": "Rh(211)", "note": "Rh(cod)(Cp)* has a ring that lies on the slab, and holds its Rh by only one carbon, so it's well on the way to splitting. Rh(cyclo[CCHCHCHCH])(cod)* has a ring that lies on the slab, and holds its Rh by only one carbon, so it's well on the way to splitting.", "rev-vdW-DF2": 0.47, "r²SCAN+rVV10": 0.38, "optB88-vdW": 0.62, "RPBE": 0.48}], "agreement": {"margin": 0.05, "all methods but RPBE": {"on_each_member's_sign": {"agree": 3, "disagree": 0}, "on_each_pair's_order": {"agree": 2, "disagree": 1}}, "all methods": {"on_each_member's_sign": {"agree": 3, "disagree": 0}, "on_each_pair's_order": {"agree": 2, "disagree": 1}}, "r²SCAN+rVV10 against rev-vdW-DF2": {"on_each_member's_sign": {"agree": 3, "disagree": 0}, "on_each_pair's_order": {"agree": 2, "disagree": 0, "too_close_to_tell": 1}, "mean_difference": -0.03, "mean_absolute_difference_as_percent_of_the_mean_size": 7.6, "mean_absolute_difference_in_changes_between_members_as_percent_of_their_mean_size": 42.3}, "optB88-vdW against rev-vdW-DF2": {"on_each_member's_sign": {"agree": 3, "disagree": 0}, "on_each_pair's_order": {"agree": 2, "disagree": 0, "too_close_to_tell": 1}, "mean_difference": 0.0567, "mean_absolute_difference_as_percent_of_the_mean_size": 15.8, "mean_absolute_difference_in_changes_between_members_as_percent_of_their_mean_size": 76.9}, "RPBE against rev-vdW-DF2": {"on_each_member's_sign": {"agree": 3, "disagree": 0}, "on_each_pair's_order": {"agree": 2, "disagree": 0, "too_close_to_tell": 1}, "mean_difference": 0.0967, "mean_absolute_difference_as_percent_of_the_mean_size": 17.0, "mean_absolute_difference_in_changes_between_members_as_percent_of_their_mean_size": 50.0}}}]}